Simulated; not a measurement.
{"formula": "CdTe", "space_group": "F-43m", "property": "Seebeck coefficient against doping and temperature", "of": {"carriers": "electrons"}, "method": {"name": "Boltzmann equation at a constant relaxation time, on HSE06's bands with spin–orbit coupling, as our own script fitted them to its levels and r²SCAN's", "program": "The DFT code and BoltzTraP2 26.3.1", "known_error": "In our tests on 16 doped crystals with gaps under 1 eV in r²SCAN, it missed 66 measured coefficients by 20 μV/K in the median, and nine in ten by under 70."}, "notes": ["BoltzTraP2 interpolated the bands from 73 k-points that symmetry leaves distinct, and misses further points near the edges by about 1 meV.", "Each mass is that of one parabolic band with as many electrons and the same conductivity or Seebeck coefficient.", "While one sign of carrier conducts, the coefficient depends on how the relaxation time changes with energy, and not on its length. The second set of values has scattering in proportion to the density of states, which in doped crystals missed measurements by more, nearly always falling short, and sometimes had the wrong sign.", "The highest power factor is sought among the dopings of 10¹⁷ to 10²¹ per cm³ that give the coefficient the carriers' own sign, and leave the Fermi level within 0.5 eV of the gap.", "Doping only moves the Fermi level in the static crystal's bands, which is crude at 10²¹ per cm³. Phonon drag and polarons are left out, and whether the crystal can be so doped or so heated isn't calculated.", "The remaining notes are on the crystal's structure and ground state.", "Without spin–orbit coupling, a narrow gap in r²SCAN+rVV10 of a compound of Sb, Te, Hg or Tl can be too wide as well as too narrow.", "With spin–orbit coupling a gap in r²SCAN+rVV10 is usually too narrow, so it needn't be nearer the real one than the gap without."], "caution": "Some of these results are doubtful; see the notes after them.", "structure": {"cell": {"a": 6.52}, "sites": [["Cd", "4a", 0, 0, 0], ["Te", "4c", 0.25, 0.25, 0.25]], "relaxed_in": "r²SCAN+rVV10", "starting_structure": "a measured one from the Crystallography Open Database"}, "values": {"net_doping_per_cm3": [1e+18, 1e+19, 1e+20, 1e+21], "seebeck_coefficient_microvolt_per_K": {"300 K": [-203, -66, null, null], "600 K": [-292, -123, null, null], "900 K": [-348, -168, null, null]}, "seebeck_coefficient_with_scattering_by_density_of_states_microvolt_per_K": {"300 K": [-154, -34, null, null], "600 K": [-234, -73, null, null], "900 K": [-285, -108, null, null]}, "conductivity_over_relaxation_time_1e18_per_ohm_m_s": {"300 K": [0.27, 2.3, null, null], "600 K": [0.24, 2.2, null, null], "900 K": [0.22, 2.0, null, null]}, "undoped_seebeck_coefficient_microvolt_per_K": {"900 K": -464}, "undoped_seebeck_coefficient_with_scattering_by_density_of_states_microvolt_per_K": {"900 K": -707}, "undoped_conductivity_over_relaxation_time_1e18_per_ohm_m_s": {"900 K": 0.0016}, "undoped_carriers_of_each_sign_per_cm3": {"900 K": 5900000000000000.0}, "fermi_level_above_the_conduction_band_bottom_eV": {"300 K": [0.02, 0.15, null, null], "600 K": [-0.04, 0.14, null, null], "900 K": [-0.12, 0.1, null, null]}, "conductivity_mass_in_electron_masses": {"300 K": [0.11, 0.12, null, null], "600 K": [0.12, 0.13, null, null], "900 K": [0.13, 0.14, null, null]}, "seebeck_mass_in_electron_masses": {"300 K": [0.098, 0.1, null, null], "600 K": [0.1, 0.11, null, null], "900 K": [0.11, 0.11, null, null]}, "highest_power_factor_over_relaxation_time_1e10_W_per_m_K2_s": {"300 K": 1.2, "600 K": 3.3, "900 K": 6.0}, "doping_at_that_power_factor_per_cm3": {"300 K": 3e+18, "600 K": 8e+18, "900 K": 2e+19}, "seebeck_coefficient_at_that_power_factor_microvolt_per_K": {"300 K": -135, "600 K": -134, "900 K": -136}, "gap_of_these_bands_eV": 1.28}, "ground_state": {"method": "r²SCAN+rVV10", "program": "dft", "energy_above_hull_meV_per_atom": 0, "magnetic_order": "none"}, "notes_on_the_results": {"notes": ["The bands are r²SCAN's, corrected by a fit to HSE06's own levels at 58 k-points. Near the edges the fit misses a point that is left out of it by about 1 meV, on average.", "The bands have a gap of 1.28 eV, against a gap of 0.96 eV in r²SCAN with spin–orbit coupling.", "Within 0.3 eV of their bottom, the conduction bands have minima at Γ (one valley).", "The undoped values hang on the gap, and the coefficient above all on the assumption that electrons and holes have the same relaxation time. At 900 K they hold only for a perfect crystal, since a real one's defects can outnumber so few carriers. At 300 and 600 K the gap is too wide for the sums to give them.", "A null Seebeck coefficient at one doping is where the Fermi level would lie over 0.5 eV beyond the gap, which wasn't calculated."]}, "run_times": {"this_property": ["r²SCAN single point, 2 runs (2 atoms): 2 s (5×5×5 k-mesh) and 6 s (8×8×8 k-mesh) on 4 vCPUs (Intel Xeon).", "r²SCAN single point with band energies, 2 runs (2 atoms, 5×5×5 k-mesh): 2 s (bands at 2 k-points) and 3 s (bands at 47 k-points) on 4 vCPUs (Intel Xeon).", "r²SCAN+SOC single point with band energies, 6 runs (2 atoms, 5×5×5 k-mesh): from 5 s (bands at 2 k-points) to 12 s (bands at 29 k-points) on 4 vCPUs, summing to 50 s.", "Gaussian-process model of a hybrid's correction to the bands, 3 runs: 1 to 2 s each on 4 vCPUs (AMD EPYC), summing to 4 s.", "HSE06+SOC single point with band energies, 2 runs (2 atoms, 5×5×5 k-mesh, light settings): 2.5 min (bands at 20 k-points) and 3.0 min (bands at 28 k-points) on 16 vCPUs (AMD EPYC).", "BoltzTraP2, band interpolation and Boltzmann transport (2 atoms, 8 bands, 73 irreducible k-points): 15 s on 4 vCPUs (AMD EPYC).", "BoltzTraP2, band interpolation and search for valleys (2 atoms, 8 bands, 73 irreducible k-points): 18 s on 4 vCPUs (AMD EPYC).", "Together these used 95 vCPU-minutes."]}}